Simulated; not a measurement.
{"formula": "Gd2Cl3", "space_group": "C2/m", "property": "Mössbauer parameters", "of": {"nucleus": "155Gd"}, "method": {"name": "r²SCAN+rVV10", "program": "dft", "known_error": "In our tests its isomer shifts missed 17 measured ones by 0.02 mm/s on average, of a range of 0.7."}, "notes": ["The parameters are for atoms at rest. Velocities are for the γ ray of 86.5 keV. The coupling is eQVzz, for the ground level's tabulated quadrupole moment Q of +1270 mb (Stone, IAEA, INDC(NDS)-0833, 2021). A site's number counts its element's sites in the structure's order.", "The isomer shift is against a source in SmPd₃, from the density at the nucleus by a straight line that is fitted to the measured shifts of 17 sites. Thirteen of those sites are in closely related silicides, and none is in an oxide. In our tests on three metals, Vzz was 0.4 to 1.6 times the measured one.", "Spin–orbit coupling is left out, which can move the gradients at and beside Gd. In our tests it moved some heavy elements' by next to nothing, and Bi's in Bi₂Se₃ by over half.", "The gradients are those of the magnetic state, whose order, uneven filling of the orbitals or slight distortion can give a site a gradient or an asymmetry that the structure's symmetry forbids.", "The remaining notes are on the crystal's structure and ground state.", "r²SCAN+rVV10 can choose the wrong magnetic order, or give one to a crystal that really has none."], "caution": "The crystal's structure or ground state is in some doubt; see the notes after the results.", "structure": {"cell": {"a": 15.287, "b": 3.882, "c": 10.135, "beta": 117.94}, "sites": [["Gd", "4i", 0.0939, 0, 0.4517], ["Gd", "4i", 0.3624, 0, 0.2073], ["Cl", "4i", 0.1578, 0, 0.0086], ["Cl", "4i", 0.266, 0, 0.3787], ["Cl", "4i", 0.4519, 0, 0.7671]], "relaxed_in": "r²SCAN+rVV10", "starting_structure": "a measured one from the Crystallography Open Database"}, "values": {"sites": {"Gd1": {"isomer_shift_mm_per_s": 0.47, "quadrupole_coupling_mm_per_s": -0.64, "Vzz_1e21_V_per_m2": -1.44, "asymmetry": 0.79, "Vzz_axis": "at 45° to its shortest bond (to Cl)"}, "Gd2": {"isomer_shift_mm_per_s": 0.54, "quadrupole_coupling_mm_per_s": -1.58, "Vzz_1e21_V_per_m2": -3.59, "asymmetry": 0.49, "Vzz_axis": "at 86° to its shortest bond (to Cl)"}}, "mean_isomer_shift_mm_per_s": 0.51}, "ground_state": {"method": "r²SCAN+rVV10", "program": "dft", "energy_above_hull_meV_per_atom": 0, "magnetic_order": "antiferromagnetic"}, "notes_on_the_results": {"notes": ["No hyperfine field is given, since in our tests at Eu and Gd its contact part was 3 to 8 times the whole measured field.", "The remaining notes are on the crystal's structure and ground state.", "At its size, the gap in r²SCAN+rVV10 is typically 20 to 40% too narrow, by our tests, and can be under half the real one."]}, "run_times": {"this_property": ["r²SCAN+rVV10 single point with electric field gradients (10 atoms, 192 k-points, spin-polarised): 69 s on 16 vCPUs (AMD EPYC)."]}}